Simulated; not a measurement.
{"property": "hyperfine couplings of a paramagnetic defect, as ESR and ENDOR would see them", "host": "β-Ga₂O₃", "formula": "Ga2O3", "defect": "Mg on a site of Ga next to an interstitial H", "symbol": "Mg_Ga–H_i", "charge": 1, "spin_S": "1/2", "lies_on": "site 2 of Ga's 2 kinds (6 O at a mean 2.00 Å in the crystal)", "method": "Every coupling is calculated by DFT, and not measured, in the plane-wave PAW program VASP 6.6.1 (a patched build), with the tensors as in Szász, Hornos, Marsman and Gali (Phys. Rev. B 88, 075202). Each is under its method's name: the screened hybrid HSE06; DD-PBE0, an unscreened hybrid with a share of 1/ε∞ = 0.265 of exact exchange (with ε∞ from r²SCAN in our DFT code); the meta-GGA r²SCAN; or the GGA PBEsol. With less exact exchange a trapped carrier tends to spread further. The cell has 170 sites, on r²SCAN's lattice from our DFT code, with the Γ point alone, a cutoff of 405 eV and the PAW files Ga_d_GW, H, Mg_pv and O. The starting structure and the spin came from an earlier search over sites, shapes and spins, in r²SCAN and HSE06 in our DFT code. HSE06 relaxed it at that spin, aiming at forces under 0.05 eV/Å. Each method was then made self-consistent at that one structure and spin, from HSE06's orbitals. The contact term includes VASP's perturbative term for the core's polarisation at O, which VASP finds with a GGA's potential in every method. It leaves out the frozen core's polarisation at Ga and Mg. The calculation is scalar-relativistic, with no spin–orbit coupling, and so has no g shift and no orbital term. It has no vibrations either. Nuclear spins, moments and abundances are from EasySpin's table, after Stone (IAEA INDC(NDS)-0658 and 0650).", "lab_check": "For nuclei other than transition-metal guests' own, the method passed its check against 73 measured couplings of 45 centres: HSE06's median error in a coupling's size was 7%, with 65 within 30%. DD-PBE0's was 7%, r²SCAN's 10% and PBEsol's 19%. HSE06's median error in 16 measured quadrupole couplings' sizes was 8%, and 58 of 71 centres had the point group of their source's model. Signs weren't checked, and many of the measured values were read from abstracts or from others' tables. Another 8 measured centres have no finished calculation.", "known_error": "In tests in HSE06 on a few centres, the largest coupling of the atom with the most spin changed by up to 7% in a cell twice as large (5 centres, in SiC, AlN, Si₃N₄ and HfO₂), by up to 3% with a higher cutoff and finer grids (9 centres), and by under 1% when relaxed further (10). In the first two of those tests, weaker couplings changed by up to 11% and 6%. All of those were at the Γ point. For five more centres in smaller cells of InGaZnO₄, In₂O₃ and ZnO, three of them at a mean-value point, the higher cutoff and finer grids changed none by over 4%. In narrower gaps the spin reaches further, and the errors are larger: for Se⁺ in Si, in PBEsol, 512 sites on a mesh changed the nearest Si's coupling by about 20%, and a weaker one by over a factor of two. Each PAW file was tested on a few small radicals or free ions, against all-electron X2C in PySCF in the same functional, with the coupling's operator by our own code. Each isotope below has VASP's error in a for the worst test with s-like spin, and for the worst with pure p or d spin, whose a comes from polarisation alone, where there was such a test. Those errors are percentages of the all-electron HSE06 value, and a positive one lies on the side away from zero. With p or d spin, much of r²SCAN's and PBEsol's difference from HSE06 in a is this error in the core's treatment, so b and the atoms' spins compare the functionals more fairly. The field gradients weren't tested in that way. Quadrupole couplings of B, Zn, Ga, Ge and In may be somewhat off. Searching 61 defects again, with three times the random moves, found a lower state at 7 of their 183 stable charges (4%).", "definitions": "Couplings are for H = S·A·I, with the state's whole spin S, and include the sign of the isotope's magnetic moment. The isotropic part a is the contact term. The axial part b is half of the dipolar principal value of largest size, so an axial tensor has a + 2b along its axis and a − b across it. At g = 2, 28.0 MHz splits a line by 1 mT. Vzz is the electric field gradient's principal value of largest size, and η is |Vxx − Vyy|/|Vzz|. In the methods other than HSE06, b and Vzz are from the principal values whose axes lie nearest to HSE06's. An atom's spin is the net spin, in electrons, of all the space that is nearer to it than to any other atom, so a vacancy's is shared among its neighbours. The parts by angular momentum are those within its PAW sphere, which misses much of a diffuse orbital and can take in some of a neighbour's. Places are in Å from the defect's middle. They and the axes are in the Cartesian frame of the primitive cell below. A small v is a vacancy.", "structure_in_HSE06": {"in_words": "One H lies between the sites, with 1 O at 0.98 Å. One Mg lies on a 6-fold site of Ga, with 6 O at 1.97 to 2.18 Å. Those two atoms are 2.81 Å apart.", "atoms_as_element_x_y_z_spin": ["H 0.68 0.93 -0.81 0.00", "Mg -0.68 -0.93 0.81 0.00", "O -0.24 0.67 -0.62 0.00", "O 2.06 2.02 -1.64 0.00", "O -2.57 -0.96 0.28 0.03", "O 1.27 -0.96 1.38 0.01", "O -0.83 0.66 2.10 0.00", "O -0.82 -2.55 2.11 0.00", "O -0.37 -2.53 -0.56 0.88", "Ga -0.88 0.57 -2.41 0.00", "Ga 2.64 2.10 0.12 0.00", "Ga -0.72 2.17 0.80 0.00", "O 2.08 -0.96 -1.66 0.01", "O 1.23 2.08 1.35 0.00"]}, "spin_on_all_atoms_by_element": {"HSE06": {"Ga": -0.01, "H": 0.0, "Mg": 0.0, "O": 1.02}, "DD-PBE0": {"Ga": -0.01, "H": 0.0, "Mg": 0.0, "O": 1.02}, "r²SCAN": {"Ga": -0.02, "H": 0.0, "Mg": 0.0, "O": 1.02}, "PBEsol": {"Ga": -0.01, "H": 0.0, "Mg": 0.0, "O": 1.02}}, "isotopes": {"¹H": {"I": "1/2", "γ/2π_MHz/T": 42.577, "natural_abundance_percent": 99.9885, "tests_on_radicals": {"with s-like spin": {"all_electron_a_in_HSE06_MHz": 1440, "VASP's_error_percent": {"HSE06": 0, "r²SCAN": 1, "PBEsol": 0}}}}, "²⁵Mg": {"I": "5/2", "γ/2π_MHz/T": -2.608, "Q_barn": 0.199, "natural_abundance_percent": 10.0, "tests_on_radicals": {"with s-like spin": {"all_electron_a_in_HSE06_MHz": -177, "VASP's_error_percent": {"HSE06": 0, "r²SCAN": -6, "PBEsol": 0}}, "VASP's_error_in_b_in_HSE06_percent": 1}}, "¹⁷O": {"I": "5/2", "γ/2π_MHz/T": -5.774, "Q_barn": -0.0256, "natural_abundance_percent": 0.038, "tests_on_radicals": {"with s-like spin": {"all_electron_a_in_HSE06_MHz": -275, "VASP's_error_percent": {"HSE06": 3, "r²SCAN": 15, "PBEsol": 6}}, "with pure p spin": {"all_electron_a_in_HSE06_MHz": -58.8, "VASP's_error_percent": {"HSE06": 5, "r²SCAN": 69, "PBEsol": 19}}, "VASP's_error_in_b_in_HSE06_percent": 2}}, "⁶⁹Ga": {"I": "3/2", "γ/2π_MHz/T": 10.248, "Q_barn": 0.171, "natural_abundance_percent": 60.108, "tests_on_radicals": {"with s-like spin": {"all_electron_a_in_HSE06_MHz": 1783, "VASP's_error_percent": {"HSE06": -1, "r²SCAN": -3, "PBEsol": 0}}, "with pure p spin": {"all_electron_a_in_HSE06_MHz": -310, "VASP's_error_percent": {"HSE06": 22, "r²SCAN": 31, "PBEsol": 5}}, "VASP's_error_in_b_in_HSE06_percent": -2}}}, "about_the_shells": "No symmetry was imposed on the runs. The approximate point group has those of the crystal's operations that keep the nearby atoms within 0.07 Å (0.2 Å in a flexible network, if its bonds match), and the main spins and their couplings within 15%, in HSE06 or on a mesh if one was run. Spins and tensors are averaged over it, since the supercell and its k-point often have less symmetry than the defect. Where they split like nuclei by more than that, the group found is too low. A shell is the nuclei of one element that lie about as far from the defect's middle and whose principal values match within about 5% of the largest, by symmetry or by chance. Its values are their mean, and its place, neighbours and axis are those of one of them. Only the defect's own atoms, those with the most spin and the most strongly coupled are given, and none that lies nearly as close to the defect's image in the next cell. The values are for one frozen structure, whose spin can be gathered on fewer atoms than ESR finds. A real centre that hops or tunnels between like distortions shows their average, and one on another of the host's sites may differ.", "approximate_point_group": "C1", "shells": [{"nucleus": "¹H", "count": 1, "role": "the defect's own", "place_Å": "0.68 0.93 -0.81", "from_the_nearest_atom_with_the_most_spin_Å": 3.62, "neighbours": "1 O at 0.98 Å", "spin_on_each_atom": {"HSE06": 0.0, "DD-PBE0": 0.0, "r²SCAN": 0.0, "PBEsol": 0.0}, "isotropic_a_MHz": {"HSE06": -0.04, "DD-PBE0": -0.05, "r²SCAN": -0.01, "PBEsol": 0.04}, "axial_b_MHz": {"HSE06": 1.4, "DD-PBE0": 1.42, "r²SCAN": 1.2, "PBEsol": 0.92}, "principal_values_in_HSE06_MHz": [2.76, -1.52, -1.38], "axis_of_b_in_HSE06": "0.25 0.97 -0.07"}, {"nucleus": "²⁵Mg", "count": 1, "role": "the defect's own", "place_Å": "-0.68 -0.93 0.81", "from_the_nearest_atom_with_the_most_spin_Å": 2.13, "neighbours": "6 O at 1.97 to 2.18 Å", "spin_on_each_atom": {"HSE06": -0.004, "DD-PBE0": -0.004, "r²SCAN": -0.004, "PBEsol": -0.003}, "spin_in_its_sphere_in_HSE06": {"s": -0.001, "p": -0.001}, "isotropic_a_MHz": {"HSE06": 2.19, "DD-PBE0": 2.16, "r²SCAN": 2.16, "PBEsol": 1.93}, "axial_b_MHz": {"HSE06": -0.29, "DD-PBE0": -0.3, "r²SCAN": -0.2, "PBEsol": -0.16}, "principal_values_in_HSE06_MHz": [2.49, 2.48, 1.61], "axis_of_b_in_HSE06": "-0.14 0.79 0.60", "quadrupole_coupling_eQVzz/h_MHz": {"HSE06": -10.1, "DD-PBE0": -10.1, "r²SCAN": -9.59, "PBEsol": -8.16}, "η_in_HSE06": 0.63}, {"nucleus": "¹⁷O", "count": 1, "role": "the one with the most spin in HSE06", "place_Å": "-0.37 -2.53 -0.56", "neighbours": "2 Ga at 1.92 to 2.11 Å and 1 Mg at 2.13 Å", "spin_on_each_atom": {"HSE06": 0.877, "DD-PBE0": 0.888, "r²SCAN": 0.74, "PBEsol": 0.54}, "spin_in_its_sphere_in_HSE06": {"s": 0.013, "p": 0.697}, "isotropic_a_MHz": {"HSE06": -52.8, "DD-PBE0": -54.1, "r²SCAN": -91.7, "PBEsol": -22.1}, "core's_part_of_a_in_HSE06_MHz": 110, "axial_b_MHz": {"HSE06": -129, "DD-PBE0": -131, "r²SCAN": -111, "PBEsol": -78.7}, "principal_values_in_HSE06_MHz": [-312, 77.8, 75.5], "axis_of_b_in_HSE06": "1.00 -0.03 -0.09", "quadrupole_coupling_eQVzz/h_MHz": {"HSE06": -14.0, "DD-PBE0": -14.2, "r²SCAN": -11.2, "PBEsol": -6.51}, "η_in_HSE06": 0.4}, {"nucleus": "⁶⁹Ga", "count": 1, "place_Å": "-0.83 -2.50 -2.42", "from_the_nearest_atom_with_the_most_spin_Å": 1.92, "neighbours": "4 O at 1.80 to 1.92 Å", "spin_on_each_atom": {"HSE06": -0.005, "DD-PBE0": -0.005, "r²SCAN": -0.006, "PBEsol": -0.003}, "spin_in_its_sphere_in_HSE06": {"s": -0.005, "p": -0.01, "d": 0.005}, "isotropic_a_MHz": {"HSE06": -76.2, "DD-PBE0": -75.7, "r²SCAN": -76.9, "PBEsol": -59.4}, "axial_b_MHz": {"HSE06": 2.18, "DD-PBE0": 2.21, "r²SCAN": 1.99, "PBEsol": 1.95}, "principal_values_in_HSE06_MHz": [-79.9, -76.8, -71.8], "axis_of_b_in_HSE06": "-0.61 0.05 0.79", "quadrupole_coupling_eQVzz/h_MHz": {"HSE06": 32.8, "DD-PBE0": 33.2, "r²SCAN": 28.5, "PBEsol": 24.2}, "η_in_HSE06": 0.25}, {"nucleus": "⁶⁹Ga", "count": 1, "place_Å": "-0.69 -4.09 0.82", "from_the_nearest_atom_with_the_most_spin_Å": 2.11, "neighbours": "6 O at 1.93 to 2.11 Å", "spin_on_each_atom": {"HSE06": -0.006, "DD-PBE0": -0.006, "r²SCAN": -0.006, "PBEsol": -0.005}, "spin_in_its_sphere_in_HSE06": {"s": -0.002, "p": -0.005, "d": -0.001}, "isotropic_a_MHz": {"HSE06": -38.3, "DD-PBE0": -37.7, "r²SCAN": -40.0, "PBEsol": -39.8}, "axial_b_MHz": {"HSE06": -0.36, "DD-PBE0": -0.34, "r²SCAN": -0.64, "PBEsol": -0.46}, "principal_values_in_HSE06_MHz": [-39.0, -38.3, -37.6], "quadrupole_coupling_eQVzz/h_MHz": {"HSE06": 21.3, "DD-PBE0": 21.6, "r²SCAN": 18.5, "PBEsol": 15.4}, "η_in_HSE06": 0.18}, {"nucleus": "¹⁷O", "count": 1, "place_Å": "-2.57 -0.96 0.28", "from_the_nearest_atom_with_the_most_spin_Å": 2.83, "neighbours": "2 Ga at 1.82 Å and 1 Mg at 1.97 Å", "spin_on_each_atom": {"HSE06": 0.03, "DD-PBE0": 0.028, "r²SCAN": 0.058, "PBEsol": 0.086}, "spin_in_its_sphere_in_HSE06": {"s": 0.001, "p": 0.028}, "isotropic_a_MHz": {"HSE06": -6.13, "DD-PBE0": -6.21, "r²SCAN": -9.23, "PBEsol": -5.39}, "core's_part_of_a_in_HSE06_MHz": 4.47, "axial_b_MHz": {"HSE06": -5.64, "DD-PBE0": -5.27, "r²SCAN": -9.86, "PBEsol": -13.4}, "principal_values_in_HSE06_MHz": [-17.4, -0.57, -0.42], "axis_of_b_in_HSE06": "0.68 -0.44 -0.58", "quadrupole_coupling_eQVzz/h_MHz": {"HSE06": 5.6, "DD-PBE0": 5.62, "r²SCAN": 5.02, "PBEsol": 4.45}, "η_in_HSE06": 0.51}, {"nucleus": "¹⁷O", "count": 1, "place_Å": "-2.55 -3.98 0.34", "from_the_nearest_atom_with_the_most_spin_Å": 2.77, "neighbours": "3 Ga at 1.85 to 1.93 Å", "spin_on_each_atom": {"HSE06": 0.028, "DD-PBE0": 0.027, "r²SCAN": 0.044, "PBEsol": 0.06}, "spin_in_its_sphere_in_HSE06": {"s": 0.001, "p": 0.026}, "isotropic_a_MHz": {"HSE06": -4.29, "DD-PBE0": -4.48, "r²SCAN": -5.83, "PBEsol": -3.27}, "core's_part_of_a_in_HSE06_MHz": 4.28, "axial_b_MHz": {"HSE06": -5.48, "DD-PBE0": -5.22, "r²SCAN": -7.97, "PBEsol": -9.77}, "principal_values_in_HSE06_MHz": [-15.3, 1.26, 1.11], "axis_of_b_in_HSE06": "0.71 0.43 -0.57", "quadrupole_coupling_eQVzz/h_MHz": {"HSE06": 6.68, "DD-PBE0": 6.69, "r²SCAN": 6.2, "PBEsol": 5.83}, "η_in_HSE06": 0.11}, {"nucleus": "¹⁷O", "count": 1, "place_Å": "2.06 -3.97 -1.68", "from_the_nearest_atom_with_the_most_spin_Å": 3.04, "neighbours": "3 Ga at 1.84 to 1.97 Å", "spin_on_each_atom": {"HSE06": 0.021, "DD-PBE0": 0.019, "r²SCAN": 0.041, "PBEsol": 0.057}, "spin_in_its_sphere_in_HSE06": {"s": 0.001, "p": 0.02}, "isotropic_a_MHz": {"HSE06": -3.97, "DD-PBE0": -3.92, "r²SCAN": -6.91, "PBEsol": -4.51}, "core's_part_of_a_in_HSE06_MHz": 3.2, "axial_b_MHz": {"HSE06": -4.07, "DD-PBE0": -3.79, "r²SCAN": -7.14, "PBEsol": -9.02}, "principal_values_in_HSE06_MHz": [-12.1, 0.16, 0.05], "axis_of_b_in_HSE06": "0.88 -0.37 -0.30", "quadrupole_coupling_eQVzz/h_MHz": {"HSE06": 4.69, "DD-PBE0": 4.71, "r²SCAN": 4.17, "PBEsol": 3.96}, "η_in_HSE06": 0.44}], "agreement_between_methods": {"about": "Each is against HSE06. The overlap is 1 − Σ|s − s′|/Σ(|s| + |s′|) over all atoms, and is 1 where their spins are the same. The counts and the mean are over the shells above that have a principal value of 5 MHz or more in HSE06, and the mean is of the changes' sizes, in the principal value whose axis lies nearest to that of HSE06's largest. DD-PBE0 has nearly HSE06's share of exact exchange in this host, so their agreement is little test.", "DD-PBE0": {"overlap_of_the_atoms'_spins": 0.99, "shells_with_the_same_sign_of_a": "6 of 6", "same_strongest_shell": true, "mean_change_in_the_largest_principal_value_percent": 2}, "r²SCAN": {"overlap_of_the_atoms'_spins": 0.86, "shells_with_the_same_sign_of_a": "6 of 6", "same_strongest_shell": true, "mean_change_in_the_largest_principal_value_percent": 32}, "PBEsol": {"overlap_of_the_atoms'_spins": 0.67, "shells_with_the_same_sign_of_a": "6 of 6", "same_strongest_shell": true, "mean_change_in_the_largest_principal_value_percent": 48}}, "host_crystal": {"space_group": "C2/m", "primitive_cell_Å": ["0.0000 3.0398 0.0000", "-1.3888 0.0000 5.6410", "6.1283 -1.5199 0.0022"], "supercell_matrix": [[-2, -2, -1], [-4, 1, 0], [1, -1, -2]], "nearest_image_Å": 12.6}, "run_times": ["a rough start in PBEsol or PBEsol+U, an HSE06 relaxation, and the couplings in HSE06 and then in the three other methods, in VASP (171 atoms): 10,677 s on 32 vCPUs (AMD EPYC)."]}